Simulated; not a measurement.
{"formula": "Sr2Ca17", "space_group": "R-3m", "property": "magnetic ground state among collinear orders", "method": {"name": "r²SCAN", "program": "dft", "known_error": "On metals with no moment on V to Ni or in an f shell in our tests, it told rightly whether a magnet has a net moment or is an antiferromagnet in 4 of 7, gave moments to 7 of 18 that have no magnetic order, and made weak magnets' moments several times too large. Its competing phases and elements may have used any of our builds. Put on one zero, their energies agreed within 0.13 meV per atom in nine of ten, but about one magnetic run in fifty ended in another state."}, "notes": ["The moments are spins alone, and a site's is that within a sphere whose radius is about 0.4 of its atom's shortest bond.", "A label such as Ca1 counts that element's sites, in the structure's order."], "caution": "Some of these results are doubtful; see the notes after them.", "values": {"magnetic_order": "ferromagnetic", "kind_of_order_is_decided_in_this_method": false, "net_moment_μB_per_formula_unit": 0.83, "magnetisation_T": 0.011, "site_moments_μB": {"Sr": 0.05, "Ca1": 0.05}, "spin_polarisation_at_fermi_level_percent": -2, "list_of_orders": [{"order": "parallel spins", "energy_meV_per_magnetic_atom": 0}, {"order": "no moments", "energy_meV_per_magnetic_atom": 14.3}]}, "structure": {"cell": {"a": 12.752, "c": 19.174}, "sites": [["Sr", "6c", 0, 0, 0.3261], ["Ca", "6c", 0, 0, 0.0964], ["Ca", "9d", 0.5, 0, 0.5], ["Ca", "18f", 0.301, 0, 0], ["Ca", "18h", 0.1647, 0.8353, 0.4848]], "relaxed_in": "r²SCAN", "starting_structure": "a calculated one from the Alexandria database"}, "ground_state": {"method": "r²SCAN", "program": "dft", "energy_above_hull_meV_per_atom": 99}, "notes_on_the_results": {"notes": ["By their coarse meshes of k-points, the list's energies can be several meV off.", "The polarisation is averaged over about 0.1 eV, and is negative since it favours the minority spin.", "Another structure of this formula, one built by analogy in space group P6_3/mmc, lies 18 meV per atom below the crystal.", "The magnetic order is undecided, since no order with opposed spins was tried. The values are for parallel spins. DFT often gives a metal weak moments that the real one lacks, so this one's may not be real.", "This is the lowest state found from two collinear starts. The list's distances and energies, per magnetic atom, are from rougher runs with fewer k-points, on the structure relaxed from parallel spins. With the two compared states relaxed and with the full k-points, the best other state lies 23 meV per magnetic atom higher. Most of the moment lies outside the spheres of the atoms that count as magnetic, so these energies aren't couplings between those atoms' spins. The atoms that count as magnetic here are all of the Sr and 12% of the Ca."]}}